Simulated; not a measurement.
{"molecule": "MnMe(CO)4", "what": "The cross section and rate for the ionisation of tetracarbonyl(methyl)manganese by electrons, with its polarisability, in the gas", "formula": "C5H3MnO4", "ligands": {"Me": "methyl", "CO": "carbonyl"}, "about": "Each species is calculated as one molecule in vacuum, in its lowest form found. Molecules are chosen to fill series, and some have never been made.", "series": ["The ions of MMe(CO)4, in the gas", "The ions of Mn(CO)4X, in the gas", "The ions of MnMe(CO)ₙ, in the gas"], "method": {"structure": "The lowest form found of the neutral, a singlet, from starts that the learned potential OrbMol-v2 proposed. It was relaxed in ωB97X-D3(BJ), in PySCF.", "cross_section": "The binary-encounter-Bethe (BEB) model of Kim and Rudd (Phys. Rev. A 50, 3954), a formula with no fitted constant, on the binding and kinetic energies of Hartree–Fock orbitals from PySCF 2.15.1. Those are in def2-TZVP. The level with the largest share (77%) of the orbital that ωB97X-D3(BJ)'s ion lacks is moved to ωB97M-V's vertical ionisation energy, as is any that lies above that, and the others keep Hartree–Fock's energies, which are often too deep. The rates depend strongly on those levels, so they're rougher than the peak. It's the total over all the ions that a collision gives, but leaves out excitation followed by autoionisation. Orbitals of like energies are listed together. Atoms beyond Ne have that basis uncontracted, and SBKJC core potentials, after Huo and Kim (Chem. Phys. Lett. 319, 576). Ionisation from those cores is left out.", "on_G₀W₀'s_levels": "The same sum, on ωB97X-D3(BJ)'s orbitals in that basis, with their binding energies from PySCF's G₀W₀ (density-fitted, by analytic continuation), and with no level moved. Each estimates a band of the photoelectron spectrum, without spin–orbit coupling, though beyond about 20 eV a real band often breaks up into satellites. Levels that DFT puts deeper than 40 eV only keep DFT's energies, and are marked so. A level's make-up is Löwdin's, in the free atoms' orbitals.", "dipole_and_polarisability": "ωB97M-V without its VV10 term, in PySCF, with all electrons in x2c-TZVPPall and diffuse functions. The polarisability is the electronic part alone, from the dipole in small static fields."}, "checks_against_measurements": ["On 1 measured peak cross section of a transition metal's compound, BEB on Hartree–Fock's levels is off by 0.30 Å² (2.0%), but that is too few to judge. BEB on G₀W₀'s levels is off by 9.7%.", "The rates, and the cross sections away from the peak, aren't checked.", "On 23 measured first photoelectron bands of transition metals' compounds (mostly closed shells), G₀W₀ is off by a mean of 0.25 eV (2.6%) and at most 0.7 eV, which passes the limit of 5% that was set beforehand. Their deeper levels aren't checked.", "On 16 measured polarisabilities (of hydrides, halides, three metallocenes and OsO4), ωB97M-V is off by a mean of 0.31 Å³ (3.6%), which passes the limit of 6% that was set beforehand, as do its trends. It had no case like this one, so this counts as unchecked."], "vertical_ionisation_energy_eV": {"ωB97M-V": 8.36, "PBE0-D3(BJ)": 8.48, "r²SCAN-D4": 8.69, "B2GP-PLYP-D3(BJ)": 9.24}, "Hartree–Fock_orbitals_[binding_eV,kinetic_eV,electrons]": [[9.6, 44.6, 2], [10.9, 123.2, 2], [11.2, 117.5, 2, "moved to the ionisation energy"], [11.5, 128.9, 2], [13.8, 33.9, 2], [14.2, 31.3, 2], [16.8, 56.0, 6], [17.6, 54.2, 6], [18.0, 52.0, 8], [18.3, 50.6, 2], [19.5, 51.9, 2], [22.1, 70.8, 6], [22.9, 57.8, 2], [24.4, 33.8, 2], [41.4, 77.6, 8], [67.5, 93.2, 6], [105.2, 51.0, 2], [308.7, 436.1, 10], [562.4, 794.4, 8]], "BEB_cross_section_Å²": {"10 eV": 0.167, "12 eV": 0.626, "15 eV": 1.51, "20 eV": 3.77, "30 eV": 8.85, "50 eV": 13.9, "70 eV": 15.8, "100 eV": 16.3, "200 eV": 14.2, "500 eV": 8.99, "1000 eV": 5.64}, "its_peak": {"eV": 96, "Å²": 16.3}, "BEB_rate_coefficient_for_Maxwellian_electrons_m³_per_s": {"kT = 2 eV": {"value": 3.2e-16, "with_the_methods'_highest_and_lowest_ionisation_energies": [2.6e-16, 3.2e-16]}, "kT = 3 eV": {"value": 2.3e-15, "with_the_methods'_highest_and_lowest_ionisation_energies": [2.1e-15, 2.3e-15]}, "kT = 5 eV": {"value": 1.5e-14, "with_the_methods'_highest_and_lowest_ionisation_energies": [1.4e-14, 1.5e-14]}, "kT = 10 eV": {"value": 8.8e-14, "with_the_methods'_highest_and_lowest_ionisation_energies": [8.6e-14, 8.8e-14]}}, "on_G₀W₀'s_levels": {"G₀W₀_levels_[binding_eV,kinetic_eV,electrons,make-up]": [[8.5, 100.6, 2, "54% Mn 3d, 25% C 2p"], [8.5, 120.4, 2, "72% Mn 3d"], [8.9, 124.7, 2, "75% Mn 3d"], [9.4, 71.4, 2, "51% C 2p, 34% Mn 3d"], [13.1, 35.3, 2, "47% C 2p, 30% H 1s"], [13.6, 29.3, 2, "54% C 2p, 37% H 1s"], [14.7, 64.4, 2, "29% O 2p, 28% C 2s"], [14.8, 52.6, 2, "36% O 2p, 30% C 2p"], [14.8, 64.9, 2, "28% C 2s, 23% O 2p"], [15.7, 55.9, 4, "69% O 2p, 28% C 2p"], [16.1, 53.2, 8, "60% O 2p, 32% C 2p"], [16.4, 51.8, 4, "57% O 2p, 35% C 2p"], [16.8, 57.1, 2, "47% O 2p, 22% C 2p"], [18.9, 71.5, 4, "54% O 2p, 20% O 2s"], [19.3, 70.1, 2, "54% O 2p, 20% O 2s"], [19.6, 56.0, 2, "32% C 2s, 27% O 2p"], [21.5, 33.8, 2, "50% C 2s, 37% H 1s"], [34.9, 78.8, 8, "57% O 2s"], [58.5, 93.0, 6, "98% Mn 3p", "DFT's"], [91.1, 50.7, 2, "94% Mn 3s", "DFT's"], [282.4, 435.4, 10, "99% C 1s", "DFT's"], [525.5, 793.7, 8, "100% O 1s", "DFT's"]], "BEB_cross_section_Å²": {"10 eV": 0.353, "12 eV": 0.983, "15 eV": 2.07, "20 eV": 5.42, "30 eV": 11.4, "50 eV": 17.0, "70 eV": 18.9, "100 eV": 19.3, "200 eV": 16.5, "500 eV": 10.4, "1000 eV": 6.49}, "its_peak": {"eV": 92, "Å²": 19.3}, "BEB_rate_coefficient_for_Maxwellian_electrons_m³_per_s": {"kT = 2 eV": 5e-16, "kT = 3 eV": 3.4e-15, "kT = 5 eV": 2.1e-14, "kT = 10 eV": 1.2e-13}, "agreement": "Its first level, at 8.46 eV, is 1% above ωB97M-V's vertical ionisation energy. Its peak is 19% above that on Hartree–Fock's levels, and its rate at kT = 3 eV is 47% above theirs."}, "in_ωB97M-V": {"dipole_moment_D": 1.23, "mean_polarisability_Å³": 15.6}, "atoms_in_ωB97X-D3(BJ)_Å": "Mn 0.000 0.000 0.000; C -0.892 -0.946 1.570; H -1.279 -0.330 2.395; H -1.777 -1.337 1.012; H -0.381 -1.817 2.009; C -0.983 1.484 0.553; O -1.559 2.379 0.956; C 1.476 0.696 0.760; O 2.392 1.108 1.307; C 0.893 -1.617 -0.251; O 1.454 -2.603 -0.335; C 0.372 0.662 -1.682; O 0.605 1.074 -2.722", "run_times": ["ωB97X-D3(BJ) relaxations of a neutral species, with its vibrations, and its single points in four functionals and with spin–orbit coupling, and its ions at that structure, its Hartree–Fock orbitals and its dipole in small fields, in PySCF (13 atoms): 1,240 s on 8 vCPUs (Intel Xeon).", "ωB97X-D3(BJ) single points of a neutral and its cation, with the neutral's Hartree–Fock orbitals and G0W0 levels, in PySCF (13 atoms): 126 s on 8 vCPUs (AMD EPYC)."]}